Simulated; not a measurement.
{"formula": "Zn4ZrTiO8", "space_group": "C2/m", "property": "elastic stiffness", "method": {"name": "r²SCAN, from the stresses under strains of about 1% with the atoms relaxed, at 0 K", "program": "dft", "known_error": "In our tests of r²SCAN on semiconductors and insulators without moments, the bulk modulus was typically 6% from the measured one (167 crystals), and the shear modulus 4%, mostly too high (57)."}, "notes": ["The constants are the independent ones, in Voigt's notation, with x along a and y in the plane of a and b.", "The first three moduli are a polycrystal's, as Hill's means of Reuss's and Voigt's bounds, and they give the sound speeds and the Debye temperature. The hydrostatic bulk modulus is a single crystal's, in the limit of zero pressure. The minimum conductivity is Cahill's estimate of what vibrations alone would carry in the same solid fully disordered, at high temperature, and isn't the crystal's.", "An elastically stable crystal can still have unstable vibrations.", "The remaining notes are on the crystal's structure and ground state.", "The gap in r²SCAN is typically 20 to 30% too narrow, by our tests."], "values": {"bulk_modulus_GPa": 167, "shear_modulus_GPa": 62.3, "young_modulus_GPa": 166, "poisson_ratio": 0.33, "elastically_stable": true, "elastic_constants_GPa": {"C11": 265, "C12": 126, "C13": 121, "C22": 244, "C23": 109, "C33": 302, "C44": 48.0, "C55": 72.4, "C66": 63.3, "C15": -34.6, "C25": 18.2, "C35": -31.7, "C46": 14.7}, "density_g_per_cm3": 5.54, "hydrostatic_bulk_modulus_GPa": 165, "bulk_modulus_bounds_GPa": [165, 169], "shear_modulus_bounds_GPa": [57.6, 67.1], "universal_anisotropy_index": 0.85, "bulk_over_shear_modulus": 2.69, "young_moduli_along_x_y_z_GPa": [165, 151, 222], "linear_compressibilities_along_x_y_z_per_TPa": [2.1, 2.09, 1.85], "longitudinal_sound_speed_km_per_s": 6.72, "transverse_sound_speed_km_per_s": 3.35, "mean_sound_speed_km_per_s": 3.76, "debye_temperature_K": 499, "minimum_lattice_thermal_conductivity_W_per_m_K": 1.5}, "structure": {"cell": {"a": 10.614, "b": 5.94, "c": 6.145, "beta": 125.16}, "sites": [["Zn", "4e", 0.25, 0.25, 0], ["Zn", "4i", 0.3607, 0, 0.6056], ["Zr", "2a", 0, 0, 0], ["Ti", "2c", 0, 0, 0.5], ["O", "4i", 0.226, 0, 0.7355], ["O", "4i", 0.2385, 0, 0.2164], ["O", "8j", 0.0028, 0.2282, 0.2642]], "relaxed_in": "r²SCAN", "starting_structure": "a calculated one from the Materials Project"}, "ground_state": {"method": "r²SCAN", "program": "dft", "energy_above_hull_meV_per_atom": 76, "magnetic_order": "none"}, "run_times": {"this_property": ["r²SCAN relaxation in a fixed cell for the elastic constants, 9 runs (14 atoms, 5×5×5 k-mesh): from 7 s to 24 s (both of those: 4 steps) on 16 vCPUs, summing to 2.0 min."]}}